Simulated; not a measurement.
{"property": "capture of carriers at a defect's level", "host": "β-Si₃N₄", "formula": "Si3N4", "space_group": "P6_3/m", "defect": "C on a site of Si next to Ti on a site of Si", "symbol": "C_Si–Ti_Si", "level": "(0/-1)", "method": "Every value is calculated by DFT, and not measured, in our plane-wave PAW DFT code. Each is under its method's name: the screened hybrid HSE06; DD-r²SCAN, which is r²SCAN with a share of 1/ε∞ = 0.248 of unscreened exact exchange; the middle-range hybrid HISS; or plain r²SCAN, whose gap is too narrow. The cell has 168 sites, on r²SCAN's lattice, with one mean-value k-point and smooth cutoffs centred on 480 eV (HSE06 and HISS) and 510 eV (DD-r²SCAN and r²SCAN). Each charge's start came from a search of many sites, shapes and spins in r²SCAN and HSE06, on an earlier build. HSE06 relaxed those starts. To find two states that a downhill path joins, one charge's structure is then given the other charge and relaxed. Each method relaxed both states at those spins, and followed each along the line through the minima, with closed shells kept unpolarised. Lower electronic states were searched for at both minima's structures, and not at the other points. The points take a looser SCF tolerance than the default, which moved a test's energy by under 0.2 meV. Where the carrier leaves its orbital on the defect, the difference of the two curves is extended as a straight line. Levels have Kumagai and Oba's correction (Phys. Rev. B 89, 195205), and count from that method's own band edges. The ions beyond the cell are added, as a second vibration that a point charge displaces, to the relaxation energies, Huang–Rhys factors, light, barriers and cross-sections. Cross-sections follow Alkauskas, Yan and Van de Walle (Phys. Rev. B 90, 075202), on each method's anharmonic curves. All take HSE06's electron–phonon coupling with the bands within 26 meV of the edge, uncorrected for the cell's charge, and a point charge's Sommerfeld factor at HSE06's harmonic mean mass. That analysis is by our own code. There is no spin–orbit coupling, dispersion term, vibrational entropy or narrowing of the gap by vibrations.", "lab_check": {"result": "This kind missed most of the marks that were set before it was compared with measurements. Only its levels passed. The figures are HSE06's, mostly for Si, Ge and GaN, and no gate oxide or silicon nitride was checked.", "levels": "Passed in HSE06 and DD-r²SCAN, and missed in the other two. 55 of 57 were found, and missed by 0.13 eV on average (10% of the gap), and by up to 0.67. DD-r²SCAN's missed by 0.13, HISS's by 0.18 and r²SCAN's by 0.28. Differences within a host missed by 0.14 eV, which is 90% of their mean size, though those over 0.2 eV had the right sign in 93% of pairs. The only three in oxides (Ga₂O₃ and ZnO) were all about 0.4 eV too shallow (34 to 71% of their depth). HSE06's gaps of GaN and AlN are 8% too narrow, and the other hybrids' 5 to 16% too wide. Oxides' gaps may be further off.", "relaxation_energies": "Missed. 20 were too large by 0.17 eV on average (53% of the measured mean), as an offset and not a factor, and the other hybrids' were larger still. In GaN about 0.07 eV of that comes from how the measured ones are defined. Changes within a host were good to 28%, and those over 0.1 eV had the right sign in 96% of pairs. Ten phonon energies were 37% too low, largely as they leave out the ions beyond the cell.", "light": "Missed. All 16 energies were too low, by 0.45 eV on average (17%; DD-r²SCAN's missed by 12% and HISS's by 11%) and by up to 1.3 in ZnO, though changes over 0.2 eV within a host all had the right sign. Ten widths in GaN were within 11% on average, but their order was unreliable.", "cross_sections": "Missed badly. 30 of 44 got a value. The 16 that release under three times their relaxation energy were off by a median factor of 10, and by up to 10⁵. The other 14 were off by a median factor of about 6,000, and by up to 10¹⁰ or more, nearly all too low, as were all 7 at attractive centres.", "barriers": "Missed. The cross-sections' own had a value for only 11, which missed by 0.02 eV on average, or as much as their size. Of the 16 classical barriers on the curves, 8 were under 0.1 eV, and the rest were 0.12 to 2.3 eV. So a high barrier or a small cross-section here doesn't show that the real capture is slow."}, "known_error": "A random sample, of 69 levels of 25 defects, was repeated in HSE06 in a cell about twice as large, at one k-point. In gaps over 2 eV the levels moved by 0.3% of the gap on average, the relaxation energies by 1.5% of their mean and the barriers by 5% of theirs. In narrower gaps those were 1.3%, 7% and 27%, the last mostly in a few cases. Cross-sections typically moved under twofold, but at worst by over 10⁵ (in Ge). By the later, fuller set of those repeats, about one in nine distances between the minima, and one in seven Huang–Rhys factors, moved by 10% or more. Searching 26 crossings in all coordinates changed their barriers by about 20% of their mean, and lowered 5 by over 0.1 eV. In a small cell, VASP's HSE06 repeated 172 sums of the two relaxation energies to 0.3% of their mean in the wider gaps, and to 0.5% in the narrower. In one more it ended in another electronic state, and was 55% higher. A barrier that rests on an extended curve is rough. Searching 61 defects again, with three times the random moves, found a lower state at 7 of their 183 stable charges (4%).", "definitions": "Q is the mass-weighted distance along the straight line from the higher charge's minimum (x = 0) to the lower's (x = 1). A charge's relaxation energy is its energy at the other's structure above its own minimum. Its phonon energy is from the cell's curvature along Q about that minimum, and its Huang–Rhys factor counts the phonons in its relaxation. A barrier on the curves is the least classical energy at which the two states meet, with the carrier at its band's edge. Tunnelling or a crossing off the line can make a real activation energy far lower, and a repulsive centre's field adds to it. Marcus's is (released − λ)²/4λ, for the mean relaxation energy λ, where the two are within twofold. A capture is inverted if it releases more than the final charge's relaxation energy. Light's energies are vertical ones, between the level and that band's edge. They're given where they lie in the gap and both charges keep the carrier on the defect, and don't show that it glows. A width is at half height, for a Gaussian. It takes one vibration along the line for all those in the cell, and so is narrower than they would give wherever soft and stiff ones both take part. A cross-section is for direct capture by many phonons alone, into one final structure, and is the coefficient over √(3kT/m), with the density-of-states mass. It leaves out capture through excited or hydrogen-like states, other vibrations, Auger capture and light, so a real one can be far larger. The carrier is taken to be in its band, though many oxides trap holes by themselves. A host's atom between the sites, with an empty site beside it, has sometimes just swung aside by about 1 Å, with its bonds whole. A small v is a vacancy.", "notes_with_values_in_HSE06_unless_they_name_another_method": ["Some of these results are doubtful; see the notes after them."], "band_gap_eV": {"HSE06": 5.77, "DD-r²SCAN": 6.95, "HISS": 6.62, "r²SCAN": 4.99}, "level_above_valence_band_eV": {"HSE06": 3.51, "DD-r²SCAN": 3.92, "HISS": 3.68, "r²SCAN": 3.12}, "distance_between_the_minima_u½Å": {"HSE06": 1.13, "DD-r²SCAN": 1.11, "HISS": 1.07, "r²SCAN": 1.16}, "longest_move_of_an_atom_Å": {"HSE06": 0.11, "DD-r²SCAN": 0.1, "HISS": 0.09, "r²SCAN": 0.12}, "part_of_each_relaxation_energy_from_ions_beyond_the_cell_eV": 0.21, "states": [{"charge": 0, "net_spin_μB": 0, "structure_in_HSE06": "One Ti lies on a 4-fold site of Si, with 4 N at 1.87 to 1.91 Å. One C lies on a 4-fold site of Si, with 4 N at 1.47 to 1.54 Å. Those two atoms are 3.04 Å apart.", "relaxation_energy_eV": {"HSE06": 0.77, "DD-r²SCAN": 0.82, "HISS": 0.85, "r²SCAN": 0.71}, "phonon_energy_meV": {"HSE06": 62, "DD-r²SCAN": 66, "HISS": 70, "r²SCAN": 58}, "Huang_Rhys_factor": {"HSE06": 11.0, "DD-r²SCAN": 11.0, "HISS": 11.0, "r²SCAN": 10.0}}, {"charge": -1, "net_spin_μB": 1, "structure_in_HSE06": "One Ti lies on a 4-fold site of Si, with 5 N at 1.94 to 2.72 Å. One C lies on a 4-fold site of Si, with 4 N at 1.43 to 1.55 Å. Those two atoms are 3.07 Å apart.", "relaxation_energy_eV": {"HSE06": 0.76, "DD-r²SCAN": 0.81, "HISS": 0.85, "r²SCAN": 0.69}, "phonon_energy_meV": {"HSE06": 59, "DD-r²SCAN": 63, "HISS": 67, "r²SCAN": 55}, "Huang_Rhys_factor": {"HSE06": 11.0, "DD-r²SCAN": 11.0, "HISS": 11.0, "r²SCAN": 10.0}}], "electron_capture": {"reaction": "C_Si–Ti_Si(0) + e⁻ → C_Si–Ti_Si(-1)", "centre": "neutral", "energy_released_eV": {"HSE06": 2.26, "DD-r²SCAN": 3.03, "HISS": 2.94, "r²SCAN": 1.87}, "Marcus's_barrier_eV": {"HSE06": 0.73, "DD-r²SCAN": 1.51, "HISS": 1.3, "r²SCAN": 0.48}, "emitted_light_eV": {"HSE06": 1.5, "DD-r²SCAN": 2.22, "HISS": 2.1, "r²SCAN": 1.17}, "its_width_at_0_K_eV": {"HSE06": 0.57, "DD-r²SCAN": 0.6, "HISS": 0.63, "r²SCAN": 0.54}, "absorbed_light_that_frees_the_carrier_eV": {"HSE06": 3.03, "DD-r²SCAN": 3.84, "HISS": 3.79, "r²SCAN": 2.58}, "direct_multiphonon_cross_section_at_300_K_cm²": {"HSE06": 3.5e-19, "DD-r²SCAN": 4.8e-23, "HISS": 7.3e-22, "r²SCAN": 8.3e-18}, "its_range_among_the_hybrids_in_decades": 3.9, "in_HSE06": {"coupling_eV_per_u½Å": 0.08, "coupling_taken_at": "C_Si–Ti_Si(-1)", "Sommerfeld_factor_at_300_K": 1.0, "coefficient_at_300_K_cm³_per_s": 4.8e-12, "cross_section_cm²": {"150 K": 2.9e-19, "450 K": 6.7e-19}, "its_activation_energy_near_300_K_eV": 0.03}}, "hole_capture": {"reaction": "C_Si–Ti_Si(-1) + h⁺ → C_Si–Ti_Si(0)", "centre": "attractive", "energy_released_eV": {"HSE06": 3.51, "DD-r²SCAN": 3.92, "HISS": 3.68, "r²SCAN": 3.12}, "barrier_on_the_curves_eV": {"HSE06": "over 2.5", "DD-r²SCAN": "over 2.5", "HISS": "over 2.5"}, "Marcus's_barrier_eV": {"HSE06": 2.46, "DD-r²SCAN": "over 2.5", "HISS": 2.37, "r²SCAN": 2.08}, "emitted_light_eV": {"HSE06": 2.74, "DD-r²SCAN": 3.11, "HISS": 2.83, "r²SCAN": 2.41}, "its_width_at_0_K_eV": {"HSE06": 0.58, "DD-r²SCAN": 0.6, "HISS": 0.62, "r²SCAN": 0.55}, "absorbed_light_that_frees_the_carrier_eV": {"HSE06": 4.26, "DD-r²SCAN": 4.73, "HISS": 4.53, "r²SCAN": 3.82}, "doubts_on_the_cross_section": "In HSE06 the capture releases over three times its relaxation energy, where one vibration gives far too little, and other routes usually take over. An attractive centre often captures much faster through its hydrogen-like states.", "direct_multiphonon_cross_section_at_300_K_cm²": {"HSE06": "under 1e-24", "DD-r²SCAN": "under 1e-24", "HISS": "under 1e-24", "r²SCAN": "under 1e-24"}, "in_HSE06": {"coupling_eV_per_u½Å": 0.024, "coupling_taken_at": "C_Si–Ti_Si(0)", "Sommerfeld_factor_at_300_K": 21.0}}, "agreement_between_methods": {"the_level_lies": {"in the gap's upper half": "HSE06, DD-r²SCAN, HISS and r²SCAN"}, "the_lower_barrier_on_the_curves_is": {"the electron's": "HSE06, DD-r²SCAN, HISS and r²SCAN"}, "the_electron's_capture_is": {"inverted": "HSE06, DD-r²SCAN, HISS and r²SCAN"}, "the_hole's_capture_is": {"inverted": "HSE06, DD-r²SCAN, HISS and r²SCAN"}, "range_of_λ_among_the_hybrids_as_percent_of_its_mean": 10}, "atoms_in_HSE06": {"orbital_that_takes_the_carrier": "By Löwdin's projections at x = 0.5 and one k-point, which can make like atoms differ, it has 82% on Ti1 (mostly d), and 1% on the half of the atoms that is furthest from the defect.", "bonds_and_near_distances_that_change_most_Å_from_0_to_-1": ["N8–Ti1 2.849 → 2.721", "N5–Ti1 1.867 → 1.988", "N1–Ti1 1.909 → 1.975", "N6–Ti1 1.885 → 1.943", "N7–Ti1 1.886 → 1.943", "Si1–N1 1.748 → 1.700"], "columns": "atom | place at x = 0, in Å from the defect's middle | move to x = 1, in Å | moments at x = 0 and 1, in μB | Bader charges likewise", "nearest_atoms": ["Ti1 | 1.51 -0.20 0.00 | 0.01 -0.11 0.00 | 0.00 0.80 | 2.16 1.90", "C1 | -1.51 0.20 0.00 | -0.01 -0.02 0.00 | 0.00 0.01 | 1.24 1.25", "N1 | -0.34 -0.69 0.00 | -0.07 -0.04 0.00 | 0.00 0.02 | -1.64 -1.72", "N2 | -2.75 -0.67 0.00 | -0.05 0.02 0.00 | 0.00 0.00 | -1.91 -1.93", "N3 | -1.49 1.07 1.27 | -0.01 0.00 0.01 | 0.00 0.00 | -1.88 -1.90", "N4 | -1.49 1.07 -1.27 | -0.01 0.00 -0.01 | 0.00 0.00 | -1.88 -1.90", "N8 | 1.32 -3.05 -0.01 | 0.00 0.02 0.00 | 0.00 0.01 | -2.37 -2.37", "Si1 | -0.35 -2.44 -0.01 | -0.02 0.01 0.00 | 0.00 0.02 | 3.17 3.17"]}, "curves_in_HSE06": {"columns": "x | Q in u½Å | the cell's energy in eV above its own minimum, of C_Si–Ti_Si(0) | of C_Si–Ti_Si(-1). Brackets mark a point that the curve leaves out, as one charge's electrons are changing their state there or before it, and a dash one that wasn't obtained.", "points": ["-1.97 | -2.23 | 2.615 | (4.900)", "-1.47 | -1.67 | 1.413 | 3.457", "-0.98 | -1.11 | 0.612 | 2.215", "-0.49 | -0.55 | 0.147 | 1.239", "0.00 | 0.00 | 0.000 | 0.553", "0.25 | 0.28 | 0.036 | 0.309", "0.50 | 0.57 | 0.144 | 0.137", "0.75 | 0.85 | 0.321 | 0.034", "1.00 | 1.13 | 0.563 | 0.000", "1.51 | 1.70 | 1.245 | 0.137", "2.06 | 2.33 | 2.272 | 0.594", "2.64 | 2.99 | 3.620 | 1.394", "3.26 | 3.68 | 5.350 | 2.593"]}, "host_crystal": {"primitive_cell_Å": ["0.0000 0.0000 -2.9061", "3.8027 -6.5865 0.0000", "-7.6055 0.0000 0.0000"], "supercell_matrix": [[0, 2, 1], [0, 1, -1], [-4, -1, 0]], "nearest_image_Å": 13.2, "means_over_directions_in_r²SCAN": {"optical_permittivity": 4.02, "static_permittivity": 7.75, "mean_longitudinal_optical_phonon_meV": 130}, "masses_of_one_band_and_valley_in_HSE06": {"electron": {"density_of_states": 0.71, "harmonic_mean": 0.47}, "hole": {"density_of_states": 1.0, "harmonic_mean": 0.96}}}, "notes_on_the_results": {"notes_with_values_in_HSE06_unless_they_name_another_method": ["This C_Si–Ti_Si(-1) lies 0.18 eV above the lowest that was found at that charge, and so is metastable. The level between the two charges' lowest states is at 3.33 eV from the valence band's edge."]}, "run_times": ["HSE06 relaxation and search for lower electronic states in our DFT code, 4 runs (168 atoms): 18 to 36 s each on one H100.", "HSE06 in our DFT code: both charges' relaxations, the points of both curves, and the searches for lower electronic states (168 atoms): 187 s on one H100.", "HSE06 relaxation of the perfect supercell, and band edges in the primitive cell, in our DFT code (168 atoms): 27 s on one H200.", "HSE06 electron–phonon couplings with the band edges in our DFT code (168 atoms): 110 s on one H100.", "DD-r²SCAN in our DFT code: both charges' relaxations, the points of both curves, and the searches for lower electronic states (168 atoms): 249 s on one H100.", "DD-r²SCAN relaxation of the perfect supercell, and band edges in the primitive cell, in our DFT code (168 atoms): 17 s on one H200.", "HISS in our DFT code: both charges' relaxations, the points of both curves, and the searches for lower electronic states (168 atoms): 242 s on one H100.", "HISS relaxation of the perfect supercell, and band edges in the primitive cell, in our DFT code (168 atoms): 37 s on one H200.", "r²SCAN in our DFT code: both charges' relaxations, the points of both curves, and the searches for lower electronic states (168 atoms): 619 s on 32 vCPUs (AMD EPYC 9755).", "r²SCAN relaxation of the perfect supercell, and band edges in the primitive cell, in our DFT code (168 atoms): 12 s on 32 vCPUs (AMD EPYC)."]}